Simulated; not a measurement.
{"series": "CH2CHCO* + O* → CHCHCO* + OH*, on the clean faces of conductors", "what_changes": "the face", "about": "These values are gathered from the members' own records, and the series may have further members that aren't given here. A pair of members is compared in the methods that have both. The methods disagree on it if two put it in opposite orders, each by more than any stated margin, and it's otherwise too close to tell if one is within that margin. Signs are counted likewise. A percentage is null where the mean size is within the margin. Agreement between methods doesn't show that they're right.", "quantities": [{"quantity": "the reaction's energy, in eV", "methods_and_checks": ["Plane-wave PAW DFT. rev-vdW-DF2 made the structures and vibrations, from starts that learned potentials proposed, and r²SCAN+rVV10, optB88-vdW and RPBE are single points on those structures. optB88-vdW is close kin to rev-vdW-DF2, so their agreement shows little, and RPBE has no dispersion, so it binds large fragments too weakly. A star marks what is adsorbed. Each fragment is alone in its cell on a clean face, where a film that grows is crowded and rough. Energies are electronic, with no zero-point energy unless they say so. Against 9 binding energies of H, O and small molecules on Ru, Rh and Ir, derived from measurements, the mean absolute error was 0.33 eV (29% of the mean size) in rev-vdW-DF2, 0.49 (43%) in r²SCAN+rVV10, 0.33 (29%) in optB88-vdW and 0.29 (25%) in RPBE. In rev-vdW-DF2, all of them were too strong. RPBE's error is mostly that of NH₃ and two alkanes, which it binds too weakly or not at all. In rev-vdW-DF2, 7 differences between them of over 0.2 eV (0.61 on average) were 25% off, and 100% had the right sign. So rev-vdW-DF2 missed our pass mark (0.2 eV and 25%, with differences under 50% off and 85% right in sign). Trends between faces are barely tested. No measured case had a halogen, a precursor or a large ligand, or was on Mo or a compound."], "members": [{"member": "Co(0001)", "rev-vdW-DF2": 0.19, "r²SCAN+rVV10": 0.1, "optB88-vdW": 0.21, "RPBE": 0.18}, {"member": "Ni(111)", "rev-vdW-DF2": 0.06, "r²SCAN+rVV10": -0.16, "optB88-vdW": 0.06, "RPBE": 0.09}, {"member": "Rh(111)", "rev-vdW-DF2": 0.27, "r²SCAN+rVV10": 0.15, "optB88-vdW": 0.35, "RPBE": 0.4}, {"member": "Ru(0001)", "rev-vdW-DF2": 0.37, "r²SCAN+rVV10": 0.41, "optB88-vdW": 0.38, "RPBE": 0.37}], "agreement": {"margin": 0.05, "all methods but RPBE": {"on_each_member's_sign": {"agree": 3, "disagree": 1}, "on_each_pair's_order": {"agree": 4, "disagree": 0, "too_close_to_tell": 2}}, "all methods": {"on_each_member's_sign": {"agree": 3, "disagree": 1}, "on_each_pair's_order": {"agree": 4, "disagree": 0, "too_close_to_tell": 2}}, "r²SCAN+rVV10 against rev-vdW-DF2": {"on_each_member's_sign": {"agree": 3, "disagree": 1}, "on_each_pair's_order": {"agree": 5, "disagree": 0, "too_close_to_tell": 1}, "mean_difference": -0.0975, "mean_absolute_difference_as_percent_of_the_mean_size": 52.8, "mean_absolute_difference_in_changes_between_members_as_percent_of_their_mean_size": 80.2}, "optB88-vdW against rev-vdW-DF2": {"on_each_member's_sign": {"agree": 4, "disagree": 0}, "on_each_pair's_order": {"agree": 5, "disagree": 0, "too_close_to_tell": 1}, "mean_difference": 0.0275, "mean_absolute_difference_as_percent_of_the_mean_size": 12.4, "mean_absolute_difference_in_changes_between_members_as_percent_of_their_mean_size": 24.8}, "RPBE against rev-vdW-DF2": {"on_each_member's_sign": {"agree": 4, "disagree": 0}, "on_each_pair's_order": {"agree": 5, "disagree": 0, "too_close_to_tell": 1}, "mean_difference": 0.0375, "mean_absolute_difference_as_percent_of_the_mean_size": 19.1, "mean_absolute_difference_in_changes_between_members_as_percent_of_their_mean_size": 44.6}}}, {"quantity": "the barrier, as the rise from the reactants to the highest of them, the top and the products, in eV", "methods_and_checks": ["Plane-wave PAW DFT. rev-vdW-DF2 made the structures and vibrations, from starts that learned potentials proposed, and r²SCAN+rVV10, optB88-vdW and RPBE are single points on those structures. optB88-vdW is close kin to rev-vdW-DF2, so their agreement shows little, and RPBE has no dispersion, so it binds large fragments too weakly. A star marks what is adsorbed. Each fragment is alone in its cell on a clean face, where a film that grows is crowded and rough. Energies are electronic, with no zero-point energy unless they say so. Against 15 barriers of small molecules on Ru, Rh, Ir and NiAl, derived from measurements (three are those of functionals that match molecular beams, one of them RPBE), the mean absolute error was 0.41 eV (46% of the mean size) in rev-vdW-DF2, 0.50 (55%) in r²SCAN+rVV10, 0.35 (39%) in optB88-vdW and 0.16 (18%) in RPBE. On average rev-vdW-DF2 put the 7 from the gas 0.56 eV (77%) too low, the 5 splittings on the surface 0.29 eV (31%) too low and the 3 recombinations 0.28 eV (22%) too high. In rev-vdW-DF2, 29 differences between them of over 0.2 eV (0.87 on average) were 58% off, and 86% had the right sign. So rev-vdW-DF2 missed our pass mark (0.2 eV and 25%, with differences under 50% off and 85% right in sign). RPBE met it. Trends between faces are barely tested. No measured case had a halogen, a precursor or a large ligand, or was on Mo or a silicide."], "members": [{"member": "Co(0001)", "rev-vdW-DF2": 1.1, "r²SCAN+rVV10": 1.02, "optB88-vdW": 1.14, "RPBE": 1.09}, {"member": "Ni(111)", "rev-vdW-DF2": 1.2, "r²SCAN+rVV10": 1.2, "optB88-vdW": 1.23, "RPBE": 1.2}, {"member": "Rh(111)", "rev-vdW-DF2": 1.46, "r²SCAN+rVV10": 1.58, "optB88-vdW": 1.5, "RPBE": 1.51}, {"member": "Ru(0001)", "rev-vdW-DF2": 1.48, "r²SCAN+rVV10": 1.61, "optB88-vdW": 1.51, "RPBE": 1.46}], "agreement": {"margin": 0.05, "all methods but RPBE": {"on_each_member's_sign": {"agree": 4, "disagree": 0}, "on_each_pair's_order": {"agree": 5, "disagree": 0, "too_close_to_tell": 1}}, "all methods": {"on_each_member's_sign": {"agree": 4, "disagree": 0}, "on_each_pair's_order": {"agree": 5, "disagree": 0, "too_close_to_tell": 1}}, "r²SCAN+rVV10 against rev-vdW-DF2": {"on_each_member's_sign": {"agree": 4, "disagree": 0}, "on_each_pair's_order": {"agree": 5, "disagree": 0, "too_close_to_tell": 1}, "mean_difference": 0.0425, "mean_absolute_difference_as_percent_of_the_mean_size": 6.3, "mean_absolute_difference_in_changes_between_members_as_percent_of_their_mean_size": 53.6}, "optB88-vdW against rev-vdW-DF2": {"on_each_member's_sign": {"agree": 4, "disagree": 0}, "on_each_pair's_order": {"agree": 5, "disagree": 0, "too_close_to_tell": 1}, "mean_difference": 0.035, "mean_absolute_difference_as_percent_of_the_mean_size": 2.7, "mean_absolute_difference_in_changes_between_members_as_percent_of_their_mean_size": 2.9}, "RPBE against rev-vdW-DF2": {"on_each_member's_sign": {"agree": 4, "disagree": 0}, "on_each_pair's_order": {"agree": 5, "disagree": 0, "too_close_to_tell": 1}, "mean_difference": 0.005, "mean_absolute_difference_as_percent_of_the_mean_size": 1.5, "mean_absolute_difference_in_changes_between_members_as_percent_of_their_mean_size": 15.7}}}]}